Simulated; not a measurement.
{"formula": "Li7NbO6", "space_group": "R3", "property": "point defect", "of": {"defect": "Cl on O's site", "site": ["O", "9b", 0.0549, 0.3531, 0.932]}, "method": {"name": "HSE06 supercell at one k-point, with the atoms held where r²SCAN left them after a search in PBEsol, and corrected for its size", "program": "VASP 6.6.1, with our DFT code for the band gap and the permittivities, and pydefect 0.10.1 for the correction"}, "notes": ["Charges from +1 to −1 were calculated, in a supercell of 84 atoms whose images lie 9.7 Å apart. There, at one mean-value k-point, away from Γ, VASP relaxed eleven defect structures with PBEsol, and then, with r²SCAN, the best at each charge that the defect held. A relaxation stops, often at its first step in the second functional, once it is predicted to gain under 4 meV more in the first or 8 meV in the second, and that gain is counted. One that runs out of steps may have up to 50 meV left. The size correction (after Kumagai and Oba) uses a static permittivity of 12.5 to 15.8 by axis. Of two sites it is on the one that is lowest at a charge of +1, by 0.05 eV in PBEsol. Its other charges were started only there, and on another site its levels may differ.", "Only the nearest neighbours are listed, so longer bonds may be left out.", "In such a compound of Nb, HSE06's gap may be too wide as well as too narrow, and the levels' depths err with it.", "The remaining notes are on the crystal's structure and ground state.", "In a wide-gap oxide of Ti, V, Nb, Ta, Mo or W, the gap in r²SCAN is typically 0 to 15% below the measured edge of absorption, by our tests."], "caution": "Some of these results are doubtful; see the notes after them.", "values": {"host_band_gap_eV": 5.36, "stable_charges": [1, 0], "transition_levels": [{"charges": "+1/0", "above_valence_band_eV": 4.26, "below_conduction_band_eV": 1.1}]}, "structure": {"cell": {"a": 5.516, "c": 14.576}, "sites": [["Li", "3a", 0, 0, 0], ["Li", "9b", 0.0065, 0.3886, 0.4619], ["Li", "9b", 0.0151, 0.7278, 0.5645], ["Nb", "3a", 0, 0, 0.3477], ["O", "9b", 0.0486, 0.6771, 0.095], ["O", "9b", 0.0549, 0.3531, 0.932]], "relaxed_in": "r²SCAN", "starting_structure": "a calculated one from the Materials Project"}, "ground_state": {"method": "r²SCAN", "program": "our DFT code", "energy_above_hull_meV_per_atom": 39, "magnetic_order": "none"}, "notes_on_the_results": {"notes": ["The perfect crystal gains by a distortion that a defect or a carrier set off in another calculation, so it is probably unstable at 0 K, and these numbers are for the undistorted form.", "VASP then ran HSE06 on two of the defect's structures and on the perfect cell, with the atoms held. Those are the states that were stable in r²SCAN or might become so, and the hybrid hasn't tested any other charge. The valence-band top is the perfect cell's highest level, moved by r²SCAN's step from its k-point to the true top, and the gap of 5.4 eV is HSE06's by our DFT code.", "As the Fermi level rises through the gap, the defect's charge goes from +1 to 0. (+1/0) lies 4.26 eV above the valence-band top and 1.10 eV below the conduction-band bottom. No negative state was found to be stable in the gap.", "Counting from the valence-band top, the study from r²SCAN's energies, in the same gap, has (+1/0) at 4.38 eV.", "At a charge of +1, it has 5 Li at 2.14 to 2.38 Å and 1 Nb at 2.58 Å, where O had 5 Li at 1.94 to 2.07 Å and 1 Nb at 2.03 Å, and lies 0.3 Å off the site. At a charge of 0, with one unpaired electron and 87% of the atoms' spin on one Nb, it has 5 Li at 2.12 to 2.35 Å and 1 Nb at 2.54 Å, where O had 5 Li at 1.94 to 2.07 Å and 1 Nb at 2.03 Å, and lies 0.4 Å off the site.", "At a charge of −1 the extra electrons spread widely from each of the search's usual starting structures that settled in PBEsol, whose conduction band lies too low. A DX centre isn't ruled out."], "on_the_method": {"known_error": "Twenty donors' levels were 0.13 eV from measured ones on average, but the eight deeper than 0.1 eV were 0.3 off and the worst 1.2."}}, "run_times": {"this_property": ["Our DFT code, r²SCAN single point (14 atoms, 4×4×4 k-mesh): 5 s on 4 vCPUs (Intel Xeon Platinum 8124M).", "Our DFT code, HSE06 single point with band energies (14 atoms, 50 k-points, bands at 4 k-points): 50 s on 16 vCPUs (Intel Xeon).", "Our DFT code, r²SCAN single point with band energies (14 atoms, 196 k-points, bands at 4 k-points): 6 s on 4 vCPUs (AMD EPYC 9R45).", "Our DFT code, r²SCAN DFPT Γ-point phonons, permittivity and Born charges with their ground state (14 atoms, 4×4×4 k-mesh, further k-points of its own for the field's response): 20 s on 16 vCPUs (AMD EPYC).", "pydefect, finite-size charge corrections, 12 runs: 2 to 3 s each on 4 vCPUs (AMD EPYC), summing to 25 s.", "Its runs, timed or not, include those on the perfect crystal, and the semilocal search for the defect's structures."]}}